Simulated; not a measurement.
{"formula": "Cd2P2O7", "space_group": "P-1", "property": "orbital make-up of the electronic states", "method": {"name": "r²SCAN, with Löwdin's projections of the states", "program": "our DFT code", "known_error": "In our tests on 61 crystals, our DFT code and VASP agreed within 0.05 eV on a centre and 1 point on a share nine times in ten, but another choice of orbitals often changes a share by 10 to 60% of itself, and typically moves a centre by 0.1 eV, or by 0.3 for an early metal's d and 0.7 for a metal's p."}, "notes": ["Our DFT code projects the states on free atoms' orbitals, made orthogonal by Löwdin's method, and our own script averages over energy, so counts and shares are approximate.", "A shell's centre is the mean energy of the middle 80% of its filled states, over all its element's atoms, and its marks are the means around their 10% and 90% points. Its count includes its share of the bonds, so a formally empty shell has one too.", "What a shell has below the lowest energy that is counted, as in the 2s bands of N, O and F, is left out, so its count can be short.", "In our tests against measurement (in arXiv:1505.05245 and arXiv:2007.11150), r²SCAN put the d states of Zn and Cd 1.6 to 3.2 eV too high.", "Energies are from the valence-band top, and states are counted down to −12 eV, or −17 for Cd 4d. A shell may have gaps between its marks, so its centre is a mean and needn't be a level. Weight in a distant band can pull a mark far out, and the centre too.", "The shares of the highest filled and the lowest empty state are means over any states that are degenerate with them. Those within 0.3 eV can differ, since a flatter band nearby can outweigh that state.", "The remaining notes are on the crystal's structure and ground state.", "The gap in r²SCAN is typically 20 to 30% too narrow, by our tests."], "caution": "Some of these results are doubtful; see the notes after them.", "values": {"filled_shells": {"Cd 4d": {"electrons_per_atom": 10.0, "centre_eV": -6.04, "lower_mark_eV": -6.9, "upper_mark_eV": -4.1}, "P 3p": {"electrons_per_atom": 1.1, "centre_eV": -5.29, "lower_mark_eV": -8.9, "upper_mark_eV": -2.4}, "O 2p": {"electrons_per_atom": 5.1, "centre_eV": -2.98, "lower_mark_eV": -6.9, "upper_mark_eV": -0.6}}, "shares_within_0.3_eV_of_the_valence_band_top_percent": {"O 2p": 93, "Cd 4d": 5, "the rest": 1}, "shares_within_0.3_eV_of_the_conduction_band_bottom_percent": {"O 2p": 4, "P 3p": 1, "the rest": 95}, "shares_of_the_highest_filled_state_percent": {"O 2p": 93, "Cd 4d": 6, "the rest": 1}, "shares_of_the_lowest_empty_state_percent": {"O 2p": 2, "P 3p": 1, "the rest": 97}}, "structure": {"cell": {"a": 6.623, "b": 6.655, "c": 6.799, "alpha": 84.23, "beta": 64.85, "gamma": 82.2}, "sites": [["Cd", "2i", 0.1182, 0.1616, 0.2511], ["Cd", "2i", 0.2746, 0.3606, 0.6613], ["P", "2i", 0.2369, 0.6598, 0.2451], ["P", "2i", 0.3616, 0.8649, 0.8096], ["O", "2i", 0.0712, 0.8355, 0.3643], ["O", "2i", 0.1008, 0.5059, 0.2157], ["O", "2i", 0.2108, 0.7432, 0.7653], ["O", "2i", 0.2578, 0.0797, 0.8855], ["O", "2i", 0.3925, 0.568, 0.3492], ["O", "2i", 0.4006, 0.1377, 0.3676], ["O", "2i", 0.4035, 0.7476, 0.0137]], "relaxed_in": "r²SCAN", "starting_structure": "a calculated one from the Materials Project"}, "ground_state": {"method": "r²SCAN", "program": "our DFT code", "energy_above_hull_meV_per_atom": 0, "magnetic_order": "none"}, "notes_on_the_results": {"notes": ["The rest of the states lies in shells that aren't named, such as most elements' outer s, or in no orbital, as between the atoms. At the conduction-band bottom it is so large that the named shells are a poor description. Most metals' empty p shells aren't projected on, so their neighbours' counts and shares take in part of that weight."]}, "run_times": {"this_property": ["Our DFT code, r²SCAN single point with density of states (22 atoms, 80 k-points, 810-point k-mesh for the density of states): 58 s on 16 vCPUs (AMD EPYC)."]}}